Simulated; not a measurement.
{"formula": "EuBiW2O9", "space_group": "Pnma", "property": "relaxed structure and ground state", "method": {"name": "optB88-vdW", "program": "VASP 6.6.1", "in_general": "The crystal is relaxed with density functional theory in VASP, a plane-wave PAW code, using optB88-vdW, a nonlocal van der Waals functional, with spin. DFT starts from a learned potential's guess (PET-MAD or PET-OMat) where that lies near the starting structure, and from the starting structure too where the guess goes far. A few collinear magnetic orders are tried wherever a moment survives, and the relaxation keeps the starting symmetry unless such an order lowers it. All this is at 0 K, for perfectly ordered crystals, without zero-point energy, spin–orbit coupling or a Hubbard U. VASP gives the energies, forces and stresses, and our own optimiser moves the atoms and the cell, with the stress corrected for the finite cutoff.", "caveats": ["The ground state's runs didn't search the filling of the open d or f shell, so a state of lower energy, perhaps with a gap, may have been missed."]}, "caution": "Some of these results are doubtful; see the notes after them.", "structure": {"cell": {"a": 32.736, "b": 5.712, "c": 3.983}, "sites": [["Eu", "4c", 0.1674, 0.25, 0.2369], ["Bi", "4c", 0.0272, 0.25, 0.7816], ["W", "4c", 0.2941, 0.25, 0.2974], ["W", "4c", 0.4215, 0.25, 0.7931], ["O", "4c", 0.2402, 0.25, 0.2294], ["O", "4c", 0.2978, 0.25, 0.7498], ["O", "4c", 0.4278, 0.25, 0.2477], ["O", "8d", 0.0287, 0.5201, 0.2409], ["O", "8d", 0.1118, 0.5032, 0.239], ["O", "8d", 0.1783, 0.0242, 0.7341]], "relaxed_in": "optB88-vdW", "starting_structure": "a measured one from the Crystallography Open Database", "before_relaxation": {"space_group": "Pnma", "cell": {"a": 32.295, "b": 5.652, "c": 3.985}, "sites": [["Eu", "4c", 0.1667, 0.25, 0.2364], ["Bi", "4c", 0.0276, 0.25, 0.794], ["W", "4c", 0.294, 0.25, 0.3002], ["W", "4c", 0.422, 0.25, 0.7976], ["O", "4c", 0.2414, 0.25, 0.226], ["O", "4c", 0.2984, 0.25, 0.742], ["O", "4c", 0.4269, 0.25, 0.243], ["O", "8d", 0.0281, 0.5237, 0.2357], ["O", "8d", 0.1114, 0.5047, 0.2329], ["O", "8d", 0.1788, 0.0254, 0.7294]]}}, "values": {"volume_Å3_per_atom": 14.32, "density_g_per_cm3": 7.78, "formation_energy_eV_per_atom": -2.424, "band_gap_eV": 0.0, "magnetic_order": "ferromagnetic", "net_spin_moment_μB_per_formula_unit": 6.01, "largest_atomic_spin_moment_μB": 5.98}, "measured": ["The calculation began from the structure of COD 7016236 (Li et al., Dalton Transactions, 2011, doi:10.1039/c1dt10460h)."], "notes_on_the_results": {"notes": ["Relaxed EuBiW₂O₉: space group Pnma, 52 atoms in the primitive cell, 14.32 Å³ per atom, 7.78 g/cm³", "Neighbours: Eu has 7 O at 2.32 to 2.41 Å [2 more O at 3.08 Å]. Bi has 6 O (2 at 2.25, 2 at 2.39 and 2 at 2.65 Å). W1 has 5 O (4 at 1.78 to 1.83 and 1 at 2.18 Å) [WO₅ trigonal bipyramid]. W2 has 6 O (3 at 1.80 to 1.82 and 3 at 2.10 to 2.18 Å) [WO₆ octahedron, uneven bonds, angles 77 to 103°]. O1 and O5 have 1 W at 1.78 to 1.80 Å and 1 Eu at 2.32 to 2.38 Å. O2 and O3 have 2 W (1 at 1.81 to 1.82 and 1 at 2.18 Å) (168 to 173° apart). O4 has 1 W at 2.10 Å and 3 Bi (1 at 2.25, 1 at 2.39 and 1 at 2.65 Å). O6 has 1 W at 1.83 Å and 2 Eu at 2.39 and 2.41 Å. The shortest Bi–W distance is 3.47 Å, Eu–W 3.58 Å, Bi–Bi 3.79 Å, Eu–Eu 3.98 Å and W–W 3.98 Å.", "DFT ends in this structure from the starting structure.", "Formation energy: −2.424 eV per atom, from bcc Eu (space group Im-3m, antiferromagnetic in optB88-vdW), rhombohedral Bi (space group R-3m), bcc W (space group Im-3m) and O₂ molecules.", "A moment of about 6 μB marks Eu as trivalent, or nearly so. The real trivalent ion has no moment in its ground state, since its orbital moment, which is left out here, cancels its spin. Functionals also tend to put its one empty majority-spin 4f level too low, which can make a gap far too narrow.", "Magnetism: undecided, since a doubled cell would be over our limit of 80 atoms, and so spins that are one cell apart couldn't be opposed, as in Eu–Eu pairs at 3.98 Å. The results here are for the lowest order that was found without doubling the cell, which is ferromagnetic, with a net moment of 6.01 μB per formula unit (μ₀M = 0.376 T). There too, the lowest states are too close to rank with confidence. The moments within atomic spheres, whose radii are about 0.4 of each atom's shortest bond and so grow with it, are Eu 5.98, O6 −0.04 μB.", "This is the lowest state found from six collinear starts. On the structure relaxed from parallel spins, rougher runs with fewer k-points give the states these energies in meV per Eu, by the share of Eu–Eu pairs that are opposed: parallel, 0; none at 6.43 Å and all at 11.48 Å, +0.2; all at 6.43 Å and all at 11.48 Å, +1.1. With the full k-points, and relaxed only where that promised a gain, the best other state lies 0.1 meV per Eu higher.", "Band gap (optB88-vdW): none, or under 0.05 eV. Its Fermi level lies about 0.3 eV below a gap of about 2.5 eV, with 4 holes between them for every 52 atoms. The density of states at the Fermi level, averaged over about 0.1 eV, is 0.42 per eV per atom. Its spin polarisation is 78%, in favour of the majority spin. It is on the verge of being a half-metal, and isn't counted as one: the minority spin has a gap of 2.84 eV, with the Fermi level within 0.05 eV of its lower edge. But optB88-vdW puts europium's filled 4f states too high, which often closes a gap, and makes what is said of the two spins unreliable. The electrons here nearly fill whole bands, so the real crystal may well be a semiconductor."], "on_the_method": {"caveats": ["A moment of about 6 μB marks Eu as trivalent, or nearly so. The real trivalent ion has no moment in its ground state, since its orbital moment, which is left out here, cancels its spin. Functionals also tend to put its one empty majority-spin 4f level too low, which can make a gap far too narrow.", "The density of states at the Fermi level, averaged over about 0.1 eV, is 0.42 per eV per atom. Its spin polarisation is 78%, in favour of the majority spin. It is on the verge of being a half-metal, and isn't counted as one: the minority spin has a gap of 2.84 eV, with the Fermi level within 0.05 eV of its lower edge. But optB88-vdW puts europium's filled 4f states too high, which often closes a gap, and makes what is said of the two spins unreliable."]}}, "run_times": {"this_calculation": ["The learned potential PET-OMat, first guess at the structure, which DFT may not use (52 atoms): 15 s on 4 vCPUs (AMD EPYC).", "VASP, optB88-vdW single point, 10 runs (52 atoms, spin-polarised): from 27 min (35 k-points, light settings) to 4.5 h (64 k-points) on 32 vCPUs, summing to 18 h.", "The learned potential PET-OMat, finite-difference Hessian to precondition DFT's relaxation, 3 runs (52 atoms): 12 to 20 s each on 4 vCPUs (Intel Xeon), summing to 45 s.", "VASP, optB88-vdW relaxation, unfinished (52 atoms, 36 k-points, spin-polarised): 10 h on 32 vCPUs (AMD EPYC).", "VASP, optB88-vdW relaxation, 2 runs (52 atoms, spin-polarised): 6.4 h (36 k-points, 5 steps) and 9.0 h (20 k-points, 9 steps) on 32 vCPUs (AMD EPYC).", "VASP, optB88-vdW single point with band energies (52 atoms, 64 k-points, bands at 98 k-points, spin-polarised): 5.6 h on 32 vCPUs (AMD EPYC).", "Together these used 1574 vCPU-hours."]}}